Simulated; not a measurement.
{"material": "Ni₃Sn₄ on 4H-SiC(0001)", "family": "contacts to silicon carbide", "design": {"semiconductor": "4H-SiC", "face": "(0001)", "contact": "Ni3Sn4"}, "name": "Ni₃Sn₄ on 4H-SiC(0001)", "semiconductor": "4H-SiC", "semiconductor_face": "(0001)", "contact": "Ni3Sn4", "contact_structure": "relaxed from COD 2106093", "contact_space_group": "C2/m", "spin": "none, so any magnetic order is left out", "terminating_element": null, "segregated_element": null, "method": "Periodic cells of alternating semiconductor and contact, each with two interfaces and its own orientation of the contact, which takes the strain. The learned potential PET-MAD chose each cell's endings and arrangement. Our DFT code then relaxed all but the semiconductor's middle in r²SCAN (PAW, 480 eV). A barrier joins r²SCAN's Fermi level to the bulk's HSE06 band edges through the electrostatic potential in that middle, with spin–orbit coupling in the valence edge. It is the named face's, and the interface energy is the mean of that face's and the opposite one's. The interface energy is against the bulk semiconductor and the strained contact, whose strain energy is the learned potential's, at the chemical potentials given, which are in the middle of any range that is left free, and against the pure element for any added atoms. That with no reservoir has each cell at the potentials that favour it least, of those that the two crystals allow. A relaxation has settled once its forces are under 0.12 eV/Å and the next step promises under 0.03 eV, or once they are under 0.35 eV/Å and two steps have gained under 0.03 eV.", "check_against_measurements": {"summary": "This method failed its comparison with measurements on such contacts. Against 8 published barriers of cleanly laid or reacted contacts on bare 6H-SiC, it was 0.39 eV off (root mean square), and 0.18 eV too high on average. Seven more, on oxygen-covered 3C-SiC, were 0.71 eV too low. Over all 15, the difference between two contacts was 0.51 eV off, which is worse than the 0.41 eV of predicting none, and had the right sign in only 12 of 23 pairs that differ by 0.2 eV or more. Most compounds, and interface energies, are unchecked. The calculated gaps are 0.11 to 0.14 eV under the measured ones in Hara's thesis (Kyoto University). So these values are this method's, and aren't known to be a real contact's.", "properties": {}}, "notes": ["on this polar face the barrier is rough, as the potential's slope in the semiconductor's middle is followed in a straight line to the face", "every interface is clean and at 0 K; the search lets the outer 3 to 4 Å of each crystal mix, which for a reactive metal can take up most or all of the contact, as that may be only 11 Å thick", "the search is short and can miss the lowest arrangement, and the barriers have no image lowering or band bending", "the k-mesh is shifted to leave out the zone's centre, so states at a band's very edge aren't sampled; a negative barrier means that the Fermi level lies in the band, and its size is rough", "VASP supplied the band edges' small steps from the k-mesh to the true extrema, and the spin–orbit shift", "the search could add or remove outer atoms, so the element that meets the contact needn't be the one that usually ends this face"], "electron_barrier_eV": 1.46, "hole_barrier_eV": 1.68, "hse06_band_gap_eV": 3.14, "interface_energy_J_per_m2": 1.63, "interface_energy_with_no_reservoir_J_per_m2": 2.16, "values_are": "means over the cells", "cells_without_a_result": 0, "barrier_standard_error_eV": 0.19, "barrier_standard_error_is": "from the 0.27 eV by which such a contact's cells usually scatter", "chemical_potentials_against_the_elements_eV": {"Si": -0.36, "C": -0.36, "Ni": -0.29, "Sn": -0.21}, "cells": [{"contact_face": "(100)", "contact_strains_percent": [2.3, 1.1], "area_angstrom2": 65.5, "formula": "C72Ni27Si80Sn24", "electron_barrier_eV": 1.37, "hole_barrier_eV": 1.77, "interface_energy_J_per_m2": 1.49, "rough_electron_barrier_at_the_opposite_face_eV": 1.2, "k_mesh": [6, 2, 1], "largest_force_eV_per_angstrom": 0.108, "relaxation_settled": true, "thickest_mixed_layer_angstrom": 0.0, "contact_atoms": 51, "contact_atoms_over_3.6_angstrom_from_the_semiconductors": 29, "structure_from_the_learned_potential": {"lattice_angstrom": [[0.0, 5.327, 0.0], [-12.303, 0.0, 0.0], [-2.543, -2.315, 37.837]], "species": ["Ni", "Ni", "Ni", "Sn", "Sn", "Sn", "Sn", "Ni", "Sn", "Sn", "Ni", "Ni", "Ni", "Ni", "Ni", "Ni", "Ni", "Si", "Si", "Si", "Si", "Si", "Si", "Si", "Si", "C", "C", "C", "C", "C", "C", "C", "C", "Si", "Si", "Si", "Si", "Si", "Si", "Si", "Si", "C", "C", "C", "C", "C", "C", "C", "C", "Si", "Si", "Si", "Si", "Si", "Si", "Si", "Si", "C", "C", "C", "C", "C", "C", "C", "C", "Si", "Si", "Si", "Si", "Si", "Si", "Si", "Si", "C", "C", "C", "C", "C", "C", "C", "C", "Si", "Si", "Si", "Si", "Si", "Si", "Si", "Si", "C", "C", "C", "C", "C", "C", "C", "C", "Si", "Si", "Si", "Si", "Si", "Si", "Si", "Si", "C", "C", "C", "C", "C", "C", "C", "C", "Si", "Si", "Si", "Si", "Si", "Si", "Si", "Si", "C", "C", "C", "C", "C", "C", "C", "C", "Si", "Si", "Si", "Si", "Si", "Si", "Si", "Si", "C", "C", "C", "C", "C", "C", "C", "C", "Si", "Si", "Si", "Si", "Si", "Si", "Si", "Si", "C", "C", "C", "C", "C", "C", "C", "C", "Si", "Si", "Si", "Si", "Si", "Si", "Si", "Si", "Ni", "Ni", "Ni", "Ni", "Ni", "Ni", "Ni", "Sn", "Sn", "Sn", "Sn", "Sn", "Sn", "Ni", "Ni", "Ni", "Sn", "Sn", "Sn", "Sn", "Sn", "Sn", "Ni", "Ni", "Ni", "Ni", "Ni", "Ni", "Sn", "Sn", "Sn", "Sn", "Sn", "Sn"], "cartesian_positions_angstrom": [[-7.689, 4.106, -17.026], [-3.553, 4.12, -16.811], [-11.837, 4.125, -16.792], [-5.533, 2.735, -16.072], [-9.849, 2.741, -16.066], [-1.546, 2.733, -15.847], [-7.691, 0.167, -14.997], [-7.69, 2.805, -14.792], [-11.597, 0.294, -14.749], [-3.788, 0.284, -14.754], [-12.072, 3.133, -13.726], [-3.305, 3.139, -13.712], [-9.561, 1.488, -13.685], [-5.818, 1.488, -13.688], [-1.542, 1.172, -13.635], [-5.823, 4.03, -13.62], [-9.564, 4.034, -13.617], [-7.693, 2.755, -12.512], [-0.347, 5.01, -12.335], [-2.73, 5.01, -12.335], [-1.536, 2.872, -12.281], [-4.795, 2.702, -12.202], [-10.59, 2.702, -12.203], [-6.502, 0.107, -12.11], [-8.878, 0.108, -12.109], [-7.692, 2.69, -10.472], [-3.084, 5.296, -10.455], [-12.297, 5.297, -10.454], [-1.539, 2.64, -10.4], [-4.629, 2.664, -10.369], [-10.754, 2.665, -10.369], [-6.153, 0.017, -10.294], [-9.228, 0.018, -10.293], [-3.076, 1.748, -9.805], [-12.305, 1.749, -9.804], [-1.539, 4.418, -9.767], [-4.612, 4.448, -9.76], [-10.768, 4.449, -9.76], [-6.177, 1.797, -9.742], [-9.206, 1.798, -9.742], [-7.691, 4.436, -9.715], [-3.078, 1.763, -7.91], [-12.303, 1.762, -7.909], [-1.538, 4.432, -7.888], [-10.774, 4.438, -7.878], [-4.607, 4.438, -7.878], [-9.22, 1.79, -7.864], [-6.161, 1.79, -7.864], [-7.69, 4.431, -7.844], [-1.539, 0.88, -7.255], [-3.074, 3.542, -7.25], [-12.306, 3.541, -7.25], [-4.614, 0.888, -7.246], [-10.766, 0.888, -7.245], [-7.69, 0.89, -7.225], [-9.233, 3.557, -7.221], [-6.148, 3.556, -7.221], [-12.304, 3.546, -5.358], [-1.538, 0.886, -5.361], [-9.23, 3.554, -5.339], [-10.766, 0.888, -5.355], [-6.148, 3.554, -5.339], [-7.689, 0.89, -5.341], [-3.074, 3.546, -5.358], [-4.612, 0.888, -5.355], [-10.769, 4.44, -4.721], [-12.304, 1.773, -4.724], [-7.689, 4.441, -4.716], [-9.23, 1.776, -4.718], [-4.61, 4.439, -4.721], [-6.149, 1.776, -4.718], [-1.538, 4.437, -4.727], [-3.074, 1.773, -4.724], [-10.765, 4.44, -2.836], [-12.303, 1.776, -2.836], [-7.69, 4.44, -2.836], [-9.227, 1.776, -2.836], [-4.614, 4.44, -2.836], [-6.152, 1.776, -2.836], [-1.538, 4.44, -2.836], [-3.076, 1.776, -2.836], [-9.227, 5.327, -2.205], [-10.765, 2.664, -2.205], [-6.152, 5.327, -2.205], [-7.69, 2.664, -2.205], [-3.076, 5.327, -2.205], [-4.614, 2.664, -2.205], [0.0, 0.0, -2.205], [-1.538, 2.664, -2.205], [-9.227, 5.327, -0.312], [-10.765, 2.664, -0.312], [-6.152, 5.327, -0.312], [-7.69, 2.664, -0.312], [-3.076, 5.327, -0.312], [-4.614, 2.664, -0.312], [0.0, 0.0, -0.312], [-1.538, 2.664, -0.312], [-10.765, 4.44, 0.312], [-12.303, 1.776, 0.312], [-7.69, 4.44, 0.312], [-9.227, 1.776, 0.312], [-4.614, 4.44, 0.312], [-6.152, 1.776, 0.312], [-1.538, 4.44, 0.312], [-3.076, 1.776, 0.312], [-10.765, 4.44, 2.199], [-12.303, 1.776, 2.199], [-7.69, 4.44, 2.199], [-9.227, 1.776, 2.199], [-4.614, 4.44, 2.199], [-6.152, 1.776, 2.199], [-1.538, 4.44, 2.199], [-3.076, 1.776, 2.199], [-12.303, 3.552, 2.83], [-1.538, 0.888, 2.83], [-9.227, 3.552, 2.83], [-10.765, 0.888, 2.83], [-6.152, 3.552, 2.83], [-7.69, 0.888, 2.83], [-3.076, 3.552, 2.83], [-4.614, 0.888, 2.83], [-12.303, 3.545, 4.742], [-1.53, 0.883, 4.74], [-9.234, 3.552, 4.728], [-10.772, 0.883, 4.74], [-6.151, 3.562, 4.714], [-7.695, 0.896, 4.717], [-3.068, 3.552, 4.728], [-4.608, 0.895, 4.717], [-10.77, 4.433, 5.37], [-12.303, 1.773, 5.38], [-7.695, 4.447, 5.328], [-9.237, 1.776, 5.349], [-4.608, 4.447, 5.328], [-6.151, 1.785, 5.318], [-1.533, 4.433, 5.37], [-3.066, 1.776, 5.349], [-6.151, 1.794, 7.191], [-4.608, 4.453, 7.211], [-7.694, 4.453, 7.21], [-3.066, 1.778, 7.241], [-9.236, 1.778, 7.24], [-1.535, 4.425, 7.28], [-10.768, 4.425, 7.28], [-12.302, 1.769, 7.298], [-6.151, 0.023, 7.796], [-7.691, 2.674, 7.819], [-4.611, 2.674, 7.82], [-3.076, 5.333, 7.867], [-9.226, 5.333, 7.866], [-12.302, 5.319, 7.918], [-1.544, 2.646, 7.934], [-10.758, 2.646, 7.933], [-6.154, 0.048, 9.669], [-7.682, 2.688, 9.695], [-4.623, 2.686, 9.698], [-3.096, 5.324, 9.776], [-9.211, 5.326, 9.776], [-12.305, 5.291, 9.842], [-1.555, 2.604, 9.859], [-10.753, 2.606, 9.858], [-4.662, 4.449, 10.309], [-7.644, 4.45, 10.308], [-6.154, 1.835, 10.329], [-1.578, 4.417, 10.398], [-10.728, 4.417, 10.399], [-9.114, 1.745, 10.482], [-3.19, 1.743, 10.487], [-12.304, 1.717, 10.585], [-6.141, 0.119, 11.871], [-1.933, 2.894, 12.029], [-10.357, 2.892, 12.026], [-6.134, 2.952, 12.316], [-8.24, 1.513, 12.699], [-4.036, 1.518, 12.706], [-12.297, 1.535, 12.876], [-12.298, 4.266, 13.025], [-8.326, 4.19, 13.03], [-3.955, 4.205, 13.039], [-6.139, 1.452, 14.316], [-10.223, 1.629, 14.325], [-2.059, 1.647, 14.342], [-12.297, 0.261, 15.191], [-8.226, 0.216, 15.186], [-4.049, 0.231, 15.204], [-2.03, 4.128, 16.017], [-6.124, 4.092, 15.968], [-10.262, 4.112, 16.002], [-4.073, 1.792, 17.186], [-8.173, 1.773, 17.16], [-12.316, 1.781, 17.186], [-4.086, 4.45, 17.71], [-8.157, 4.44, 17.672], [-12.321, 4.453, 17.691], [-2.06, 2.935, 18.486], [-6.112, 2.93, 18.45], [-10.238, 2.898, 18.406], [-2.076, 0.276, 19.015], [-6.107, 0.276, 18.982], [-10.234, 0.203, 18.923], [-4.092, 3.267, 20.222], [-8.161, 3.224, 20.082], [-12.307, 3.228, 20.096]]}, "structure_relaxed_in_r2scan": {"lattice_angstrom": [[0.0, 5.327, 0.0], [-12.303, 0.0, 0.0], [-2.557, -2.289, 37.848]], "species": ["Ni", "Ni", "Ni", "Sn", "Sn", "Sn", "Sn", "Ni", "Sn", "Sn", "Ni", "Ni", "Ni", "Ni", "Ni", "Ni", "Ni", "Si", "Si", "Si", "Si", "Si", "Si", "Si", "Si", "C", "C", "C", "C", "C", "C", "C", "C", "Si", "Si", "Si", "Si", "Si", "Si", "Si", "Si", "C", "C", "C", "C", "C", "C", "C", "C", "Si", "Si", "Si", "Si", "Si", "Si", "Si", "Si", "C", "C", "C", "C", "C", "C", "C", "C", "Si", "Si", "Si", "Si", "Si", "Si", "Si", "Si", "C", "C", "C", "C", "C", "C", "C", "C", "Si", "Si", "Si", "Si", "Si", "Si", "Si", "Si", "C", "C", "C", "C", "C", "C", "C", "C", "Si", "Si", "Si", "Si", "Si", "Si", "Si", "Si", "C", "C", "C", "C", "C", "C", "C", "C", "Si", "Si", "Si", "Si", "Si", "Si", "Si", "Si", "C", "C", "C", "C", "C", "C", "C", "C", "Si", "Si", "Si", "Si", "Si", "Si", "Si", "Si", "C", "C", "C", "C", "C", "C", "C", "C", "Si", "Si", "Si", "Si", "Si", "Si", "Si", "Si", "C", "C", "C", "C", "C", "C", "C", "C", "Si", "Si", "Si", "Si", "Si", "Si", "Si", "Si", "Ni", "Ni", "Ni", "Ni", "Ni", "Ni", "Ni", "Sn", "Sn", "Sn", "Sn", "Sn", "Sn", "Ni", "Ni", "Ni", "Sn", "Sn", "Sn", "Sn", "Sn", "Sn", "Ni", "Ni", "Ni", "Ni", "Ni", "Ni", "Sn", "Sn", "Sn", "Sn", "Sn", "Sn"], "cartesian_positions_angstrom": [[-7.678, 4.088, -17.041], [-3.533, 4.086, -16.861], [-11.846, 4.096, -16.827], [-5.524, 2.732, -16.059], [-9.849, 2.734, -16.056], [-1.542, 2.714, -15.833], [-7.689, 0.161, -14.993], [-7.687, 2.81, -14.812], [-11.578, 0.27, -14.764], [-3.803, 0.256, -14.782], [-12.068, 3.142, -13.697], [-3.315, 3.134, -13.69], [-9.536, 1.487, -13.677], [-5.834, 1.481, -13.682], [-1.544, 1.17, -13.625], [-5.814, 4.037, -13.633], [-9.567, 4.039, -13.634], [-7.691, 2.817, -12.515], [-0.356, 5.0, -12.335], [-2.73, 4.996, -12.338], [-1.538, 2.862, -12.264], [-4.822, 2.7, -12.198], [-10.564, 2.703, -12.2], [-6.498, 0.084, -12.105], [-8.88, 0.084, -12.105], [-7.69, 2.697, -10.469], [-3.084, 5.295, -10.458], [-12.299, 5.296, -10.457], [-1.539, 2.647, -10.386], [-4.633, 2.669, -10.364], [-10.749, 2.67, -10.365], [-6.158, 0.023, -10.281], [-9.224, 0.023, -10.282], [-3.079, 1.751, -9.815], [-12.303, 1.752, -9.814], [-1.54, 4.42, -9.768], [-4.617, 4.452, -9.765], [-10.765, 4.453, -9.766], [-6.18, 1.8, -9.745], [-9.202, 1.801, -9.746], [-7.691, 4.441, -9.71], [-3.079, 1.764, -7.906], [-12.302, 1.764, -7.906], [-1.539, 4.437, -7.882], [-10.774, 4.442, -7.873], [-4.607, 4.442, -7.872], [-9.219, 1.795, -7.859], [-6.162, 1.794, -7.858], [-7.691, 4.435, -7.833], [-1.539, 0.885, -7.26], [-3.077, 3.543, -7.257], [-12.304, 3.544, -7.257], [-4.615, 0.891, -7.251], [-10.766, 0.891, -7.252], [-7.691, 0.895, -7.228], [-9.234, 3.559, -7.224], [-6.148, 3.559, -7.224], [-12.306, 3.548, -5.356], [-1.538, 0.887, -5.358], [-9.232, 3.556, -5.335], [-10.767, 0.89, -5.352], [-6.148, 3.556, -5.335], [-7.69, 0.893, -5.337], [-3.074, 3.547, -5.356], [-4.613, 0.89, -5.352], [-10.77, 4.441, -4.725], [-12.305, 1.775, -4.728], [-7.69, 4.443, -4.72], [-9.231, 1.778, -4.722], [-4.61, 4.441, -4.725], [-6.149, 1.778, -4.722], [-1.538, 4.437, -4.731], [-3.075, 1.775, -4.728], [-10.765, 4.44, -2.836], [-12.303, 1.776, -2.836], [-7.69, 4.44, -2.836], [-9.227, 1.776, -2.836], [-4.614, 4.44, -2.836], [-6.152, 1.776, -2.836], [-1.538, 4.44, -2.836], [-3.076, 1.776, -2.836], [-9.227, 5.327, -2.205], [-10.765, 2.664, -2.205], [-6.152, 5.327, -2.205], [-7.69, 2.664, -2.205], [-3.076, 5.327, -2.205], [-4.614, 2.664, -2.205], [0.0, 0.0, -2.205], [-1.538, 2.664, -2.205], [-9.227, 5.327, -0.312], [-10.765, 2.664, -0.312], [-6.152, 5.327, -0.312], [-7.69, 2.664, -0.312], [-3.076, 5.327, -0.312], [-4.614, 2.664, -0.312], [0.0, 0.0, -0.312], [-1.538, 2.664, -0.312], [-10.765, 4.44, 0.312], [-12.303, 1.776, 0.312], [-7.69, 4.44, 0.312], [-9.227, 1.776, 0.312], [-4.614, 4.44, 0.312], [-6.152, 1.776, 0.312], [-1.538, 4.44, 0.312], [-3.076, 1.776, 0.312], [-10.765, 4.44, 2.199], [-12.303, 1.776, 2.199], [-7.69, 4.44, 2.199], [-9.227, 1.776, 2.199], [-4.614, 4.44, 2.199], [-6.152, 1.776, 2.199], [-1.538, 4.44, 2.199], [-3.076, 1.776, 2.199], [-12.303, 3.552, 2.83], [-1.538, 0.888, 2.83], [-9.227, 3.552, 2.83], [-10.765, 0.888, 2.83], [-6.152, 3.552, 2.83], [-7.69, 0.888, 2.83], [-3.076, 3.552, 2.83], [-4.614, 0.888, 2.83], [-12.303, 3.547, 4.733], [-1.532, 0.885, 4.733], [-9.232, 3.554, 4.722], [-10.771, 0.885, 4.733], [-6.151, 3.562, 4.712], [-7.694, 0.895, 4.713], [-3.071, 3.554, 4.722], [-4.609, 0.895, 4.714], [-10.769, 4.435, 5.367], [-12.303, 1.776, 5.378], [-7.693, 4.448, 5.335], [-9.234, 1.779, 5.349], [-4.61, 4.448, 5.336], [-6.151, 1.784, 5.325], [-1.534, 4.435, 5.368], [-3.068, 1.779, 5.35], [-6.151, 1.794, 7.194], [-4.611, 4.457, 7.214], [-7.692, 4.457, 7.213], [-3.069, 1.782, 7.234], [-9.233, 1.782, 7.232], [-1.535, 4.43, 7.267], [-10.768, 4.43, 7.265], [-12.303, 1.775, 7.289], [-6.152, 0.027, 7.824], [-7.689, 2.677, 7.828], [-4.614, 2.677, 7.83], [-3.073, 5.338, 7.87], [-9.23, 5.338, 7.867], [-12.303, 5.321, 7.913], [-1.548, 2.652, 7.93], [-10.754, 2.652, 7.928], [-6.153, 0.052, 9.695], [-7.683, 2.69, 9.694], [-4.621, 2.688, 9.697], [-3.087, 5.326, 9.764], [-9.218, 5.328, 9.76], [-12.303, 5.293, 9.829], [-1.554, 2.609, 9.848], [-10.748, 2.61, 9.845], [-4.645, 4.447, 10.332], [-7.662, 4.449, 10.332], [-6.154, 1.852, 10.371], [-1.573, 4.422, 10.398], [-10.73, 4.421, 10.398], [-9.106, 1.743, 10.482], [-3.195, 1.743, 10.489], [-12.301, 1.728, 10.566], [-6.142, 0.099, 11.887], [-1.915, 2.901, 12.018], [-10.37, 2.898, 12.014], [-6.126, 2.929, 12.367], [-8.253, 1.48, 12.675], [-4.018, 1.482, 12.687], [-12.296, 1.515, 12.857], [-12.29, 4.262, 13.024], [-8.329, 4.175, 13.022], [-3.942, 4.192, 13.032], [-6.135, 1.43, 14.328], [-10.216, 1.603, 14.316], [-2.062, 1.626, 14.334], [-12.298, 0.239, 15.186], [-8.23, 0.19, 15.182], [-4.042, 0.209, 15.199], [-2.026, 4.104, 15.995], [-6.129, 4.07, 15.927], [-10.269, 4.094, 15.979], [-4.067, 1.782, 17.185], [-8.188, 1.768, 17.156], [-12.317, 1.771, 17.184], [-4.094, 4.421, 17.633], [-8.157, 4.429, 17.634], [-12.323, 4.442, 17.669], [-2.067, 2.918, 18.512], [-6.11, 2.916, 18.47], [-10.247, 2.9, 18.409], [-2.073, 0.252, 18.992], [-6.112, 0.251, 18.948], [-10.235, 0.21, 18.907], [-4.096, 3.297, 20.224], [-8.172, 3.243, 20.07], [-12.306, 3.24, 20.092]]}}, {"contact_face": "(201)", "contact_strains_percent": [2.3, -1.0], "area_angstrom2": 73.7, "formula": "C81Ni26Si90Sn32", "electron_barrier_eV": 1.55, "hole_barrier_eV": 1.59, "interface_energy_J_per_m2": 1.77, "rough_electron_barrier_at_the_opposite_face_eV": 1.31, "k_mesh": [4, 4, 1], "largest_force_eV_per_angstrom": 0.118, "relaxation_settled": true, "thickest_mixed_layer_angstrom": 0.0, "contact_atoms": 58, "contact_atoms_over_3.6_angstrom_from_the_semiconductors": 38, "structure_from_the_learned_potential": {"lattice_angstrom": [[-1.538, 7.991, 0.0], [-9.227, 0.0, 0.0], [1.343, 1.216, 38.977]], "species": ["Sn", "Sn", "Ni", "Ni", "Sn", "Sn", "Sn", "Sn", "Ni", "Sn", "Sn", "Ni", "Ni", "Ni", "Ni", "Si", "Si", "Si", "Si", "Si", "Si", "Si", "Si", "Si", "C", "C", "C", "C", "C", "C", "C", "C", "C", "Si", "Si", "Si", "Si", "Si", "Si", "Si", "Si", "Si", "C", "C", "C", "C", "C", "C", "C", "C", "C", "Si", "Si", "Si", "Si", "Si", "Si", "Si", "Si", "Si", "C", "C", "C", "C", "C", "C", "C", "C", "C", "Si", "Si", "Si", "Si", "Si", "Si", "Si", "Si", "Si", "C", "C", "C", "C", "C", "C", "C", "C", "C", "Si", "Si", "Si", "Si", "Si", "Si", "Si", "Si", "Si", "C", "C", "C", "C", "C", "C", "C", "C", "C", "Si", "Si", "Si", "Si", "Si", "Si", "Si", "Si", "Si", "C", "C", "C", "C", "C", "C", "C", "C", "C", "Si", "Si", "Si", "Si", "Si", "Si", "Si", "Si", "Si", "C", "C", "C", "C", "C", "C", "C", "C", "C", "Si", "Si", "Si", "Si", "Si", "Si", "Si", "Si", "Si", "C", "C", "C", "C", "C", "C", "C", "C", "C", "Si", "Si", "Si", "Si", "Si", "Si", "Si", "Si", "Si", "C", "C", "C", "C", "C", "C", "C", "C", "C", "Si", "Si", "Si", "Si", "Si", "Si", "Si", "Si", "Si", "Sn", "Sn", "Ni", "Ni", "Ni", "Sn", "Sn", "Sn", "Sn", "Ni", "Ni", "Sn", "Sn", "Ni", "Ni", "Sn", "Sn", "Ni", "Ni", "Sn", "Sn", "Sn", "Sn", "Ni", "Ni", "Sn", "Sn", "Ni", "Ni", "Sn", "Sn", "Ni", "Ni", "Sn", "Sn", "Sn", "Sn", "Ni", "Ni", "Sn", "Sn", "Ni", "Ni"], "cartesian_positions_angstrom": [[-6.172, 2.347, -16.669], [-6.912, 6.178, -16.458], [-9.04, 7.87, -16.22], [-8.212, 3.93, -16.19], [-3.691, 4.918, -15.555], [-2.748, 0.876, -15.386], [-9.159, 1.634, -15.217], [-9.945, 5.643, -15.179], [-4.589, 2.64, -14.611], [-5.64, 0.387, -14.477], [-6.725, 3.961, -13.993], [-9.277, 3.719, -13.576], [-4.279, 6.617, -13.59], [-2.621, 3.868, -13.511], [-7.956, 0.05, -13.491], [-4.027, 2.432, -12.427], [-8.105, 2.176, -12.374], [-6.036, 5.845, -12.332], [-9.536, 5.595, -12.3], [-1.418, 2.502, -12.185], [-2.83, 5.616, -12.195], [-2.915, 0.291, -12.172], [-7.798, 7.379, -12.172], [-0.409, 0.04, -12.135], [-4.568, 2.653, -10.527], [-7.711, 2.598, -10.504], [-6.117, 5.338, -10.472], [-9.26, 5.352, -10.405], [-7.701, 7.945, -10.382], [-3.075, 5.36, -10.35], [-1.522, 2.679, -10.313], [-3.065, 0.016, -10.308], [-0.05, 0.001, -10.282], [-7.692, 4.426, -9.906], [-6.136, 1.759, -9.891], [-4.604, 4.426, -9.844], [-6.146, 7.095, -9.745], [-1.542, 4.457, -9.736], [-9.257, 7.105, -9.722], [-3.068, 1.793, -9.721], [-9.227, 1.776, -9.706], [-3.098, 7.107, -9.662], [-7.689, 4.429, -7.963], [-6.142, 1.772, -7.955], [-4.615, 4.428, -7.926], [-6.152, 7.093, -7.869], [-1.538, 4.449, -7.856], [-3.08, 1.786, -7.851], [-9.234, 7.1, -7.852], [-9.22, 1.78, -7.839], [-3.087, 7.101, -7.807], [-6.154, 3.544, -7.296], [-7.69, 6.198, -7.26], [-4.621, 0.888, -7.251], [-9.218, 3.56, -7.248], [-7.672, 0.893, -7.246], [-3.082, 3.56, -7.237], [-4.624, 6.196, -7.231], [-1.54, 0.895, -7.21], [-1.54, 6.216, -7.208], [-1.536, 6.216, -5.33], [-1.538, 0.892, -5.331], [-3.079, 3.556, -5.347], [-7.689, 6.205, -5.362], [-7.68, 0.889, -5.353], [-9.222, 3.556, -5.354], [-4.619, 6.208, -5.344], [-4.618, 0.887, -5.357], [-6.154, 3.548, -5.382], [-9.222, 7.102, -4.724], [-9.222, 1.778, -4.724], [-1.536, 4.439, -4.72], [-6.156, 7.1, -4.727], [-6.15, 1.778, -4.727], [-7.685, 4.436, -4.727], [-3.079, 7.102, -4.718], [-3.08, 1.778, -4.722], [-4.62, 4.435, -4.725], [-9.227, 7.103, -2.836], [-9.227, 1.776, -2.836], [-1.538, 4.44, -2.836], [-6.152, 7.103, -2.836], [-6.152, 1.776, -2.836], [-7.69, 4.44, -2.836], [-3.076, 7.103, -2.836], [-3.076, 1.776, -2.836], [-4.614, 4.44, -2.836], [-6.152, 0.0, -2.205], [-7.69, 2.664, -2.205], [-9.227, 5.327, -2.205], [-3.076, 0.0, -2.205], [-4.614, 2.664, -2.205], [-6.152, 5.327, -2.205], [0.0, 0.0, -2.205], [-1.538, 2.664, -2.205], [-3.076, 5.327, -2.205], [-6.152, 0.0, -0.312], [-7.69, 2.664, -0.312], [-9.227, 5.327, -0.312], [-3.076, 0.0, -0.312], [-4.614, 2.664, -0.312], [-6.152, 5.327, -0.312], [0.0, 0.0, -0.312], [-1.538, 2.664, -0.312], [-3.076, 5.327, -0.312], [-9.227, 7.103, 0.312], [-9.227, 1.776, 0.312], [-1.538, 4.44, 0.312], [-6.152, 7.103, 0.312], [-6.152, 1.776, 0.312], [-7.69, 4.44, 0.312], [-3.076, 7.103, 0.312], [-3.076, 1.776, 0.312], [-4.614, 4.44, 0.312], [-9.227, 7.103, 2.199], [-9.227, 1.776, 2.199], [-1.538, 4.44, 2.199], [-6.152, 7.103, 2.199], [-6.152, 1.776, 2.199], [-7.69, 4.44, 2.199], [-3.076, 7.103, 2.199], [-3.076, 1.776, 2.199], [-4.614, 4.44, 2.199], [-1.538, 6.215, 2.83], [-1.538, 0.888, 2.83], [-3.076, 3.552, 2.83], [-7.69, 6.215, 2.83], [-7.69, 0.888, 2.83], [-9.227, 3.552, 2.83], [-4.614, 6.215, 2.83], [-4.614, 0.888, 2.83], [-6.152, 3.552, 2.83], [-1.541, 6.216, 4.729], [-1.54, 0.885, 4.73], [-3.076, 3.548, 4.729], [-7.687, 6.223, 4.724], [-7.69, 0.894, 4.725], [-9.229, 3.556, 4.727], [-4.609, 6.212, 4.732], [-4.61, 0.888, 4.727], [-6.148, 3.553, 4.728], [-9.231, 7.109, 5.339], [-9.234, 1.778, 5.345], [-1.544, 4.439, 5.349], [-6.144, 7.105, 5.346], [-6.146, 1.775, 5.344], [-7.687, 4.446, 5.336], [-3.076, 7.103, 5.363], [-3.074, 1.773, 5.357], [-4.608, 4.436, 5.355], [-9.236, 7.11, 7.223], [-7.684, 4.452, 7.224], [-9.24, 1.784, 7.23], [-6.143, 1.768, 7.239], [-6.135, 7.108, 7.24], [-1.554, 4.439, 7.244], [-3.073, 1.775, 7.253], [-4.604, 4.431, 7.259], [-3.074, 7.107, 7.268], [-7.697, 2.661, 7.82], [-9.243, 5.334, 7.829], [-7.69, 7.97, 7.848], [-6.135, 5.335, 7.852], [-9.223, 0.019, 7.884], [-4.602, 2.651, 7.891], [-3.078, 5.334, 7.9], [-1.545, 2.666, 7.896], [-3.068, 0.014, 7.904], [-7.695, 2.666, 9.692], [-9.253, 5.318, 9.709], [-7.698, 7.936, 9.737], [-6.128, 5.342, 9.758], [-9.216, 0.045, 9.779], [-1.562, 2.677, 9.799], [-4.61, 2.633, 9.814], [-3.068, 0.026, 9.82], [-3.1, 5.343, 9.842], [-7.686, 4.442, 10.224], [-6.188, 1.739, 10.287], [-6.142, 7.114, 10.4], [-1.544, 4.451, 10.402], [-3.05, 7.148, 10.43], [-4.644, 4.408, 10.435], [-9.261, 7.064, 10.435], [-9.226, 1.842, 10.489], [-3.056, 1.786, 10.592], [-7.114, 1.025, 12.578], [-7.959, 4.693, 12.696], [-9.673, 6.645, 12.673], [-9.303, 2.238, 12.78], [-2.823, 1.868, 12.992], [-5.686, 7.5, 13.089], [-4.76, 3.628, 13.091], [-2.664, 7.892, 13.086], [-1.696, 4.273, 13.17], [-5.468, 1.334, 14.439], [-6.277, 5.252, 14.492], [-8.376, 6.905, 14.825], [-7.674, 2.811, 14.886], [-1.662, 6.283, 14.962], [-0.949, 2.325, 15.053], [-3.3, 1.758, 15.658], [-4.041, 5.762, 15.574], [-6.133, 7.379, 15.968], [-5.387, 3.386, 16.014], [-9.31, 0.38, 16.59], [-10.066, 4.392, 16.63], [-6.3, 1.104, 17.08], [-7.093, 5.093, 17.074], [-1.732, 2.116, 17.728], [-2.501, 6.11, 17.708], [-4.566, 7.742, 17.996], [-3.801, 3.761, 18.014], [-6.223, 3.18, 18.622], [-6.995, 7.187, 18.585], [-8.673, 2.609, 19.042], [-9.44, 6.606, 19.038], [-0.733, 0.249, 19.266], [-1.521, 4.24, 19.296], [-5.351, 1.251, 20.163], [-6.152, 5.291, 20.113], [-2.432, 1.945, 20.4], [-3.214, 5.98, 20.345], [-7.117, 2.991, 21.166], [-7.879, 6.977, 21.162], [-8.419, 0.613, 21.4], [-9.17, 4.638, 21.404], [-2.351, 4.042, 21.918], [-1.598, 0.038, 21.975]]}, "structure_relaxed_in_r2scan": {"lattice_angstrom": [[-1.538, 7.991, 0.0], [-9.227, 0.0, 0.0], [1.302, 1.209, 39.023]], "species": ["Sn", "Sn", "Ni", "Ni", "Sn", "Sn", "Sn", "Sn", "Ni", "Sn", "Sn", "Ni", "Ni", "Ni", "Ni", "Si", "Si", "Si", "Si", "Si", "Si", "Si", "Si", "Si", "C", "C", "C", "C", "C", "C", "C", "C", "C", "Si", "Si", "Si", "Si", "Si", "Si", "Si", "Si", "Si", "C", "C", "C", "C", "C", "C", "C", "C", "C", "Si", "Si", "Si", "Si", "Si", "Si", "Si", "Si", "Si", "C", "C", "C", "C", "C", "C", "C", "C", "C", "Si", "Si", "Si", "Si", "Si", "Si", "Si", "Si", "Si", "C", "C", "C", "C", "C", "C", "C", "C", "C", "Si", "Si", "Si", "Si", "Si", "Si", "Si", "Si", "Si", "C", "C", "C", "C", "C", "C", "C", "C", "C", "Si", "Si", "Si", "Si", "Si", "Si", "Si", "Si", "Si", "C", "C", "C", "C", "C", "C", "C", "C", "C", "Si", "Si", "Si", "Si", "Si", "Si", "Si", "Si", "Si", "C", "C", "C", "C", "C", "C", "C", "C", "C", "Si", "Si", "Si", "Si", "Si", "Si", "Si", "Si", "Si", "C", "C", "C", "C", "C", "C", "C", "C", "C", "Si", "Si", "Si", "Si", "Si", "Si", "Si", "Si", "Si", "C", "C", "C", "C", "C", "C", "C", "C", "C", "Si", "Si", "Si", "Si", "Si", "Si", "Si", "Si", "Si", "Sn", "Sn", "Ni", "Ni", "Ni", "Sn", "Sn", "Sn", "Sn", "Ni", "Ni", "Sn", "Sn", "Ni", "Ni", "Sn", "Sn", "Ni", "Ni", "Sn", "Sn", "Sn", "Sn", "Ni", "Ni", "Sn", "Sn", "Ni", "Ni", "Sn", "Sn", "Ni", "Ni", "Sn", "Sn", "Sn", "Sn", "Ni", "Ni", "Sn", "Sn", "Ni", "Ni"], "cartesian_positions_angstrom": [[-6.148, 2.35, -16.672], [-6.89, 6.174, -16.509], [-9.048, 7.86, -16.207], [-8.226, 3.92, -16.208], [-3.648, 4.931, -15.568], [-2.75, 0.84, -15.399], [-9.153, 1.616, -15.21], [-9.922, 5.648, -15.184], [-4.578, 2.667, -14.614], [-5.607, 0.401, -14.481], [-6.736, 3.953, -14.026], [-9.286, 3.728, -13.586], [-4.391, 6.578, -13.586], [-2.656, 3.876, -13.476], [-7.92, 0.028, -13.457], [-4.043, 2.405, -12.423], [-8.117, 2.176, -12.372], [-6.081, 5.826, -12.318], [-9.458, 5.629, -12.337], [-1.423, 2.506, -12.186], [-2.896, 5.638, -12.205], [-2.913, 0.265, -12.174], [-7.758, 7.43, -12.152], [-0.388, 0.011, -12.115], [-4.566, 2.651, -10.521], [-7.718, 2.599, -10.502], [-6.122, 5.344, -10.458], [-9.267, 5.365, -10.428], [-7.697, 7.952, -10.358], [-3.073, 5.371, -10.356], [-1.522, 2.676, -10.314], [-3.06, 0.014, -10.301], [-0.047, 0.005, -10.266], [-7.698, 4.428, -9.908], [-6.137, 1.767, -9.882], [-4.604, 4.428, -9.848], [-6.141, 7.097, -9.732], [-1.543, 4.46, -9.752], [-9.258, 7.107, -9.719], [-3.07, 1.792, -9.72], [-9.229, 1.779, -9.7], [-3.094, 7.108, -9.652], [-7.692, 4.431, -7.96], [-6.145, 1.777, -7.944], [-4.614, 4.431, -7.922], [-6.15, 7.095, -7.858], [-1.538, 4.45, -7.864], [-3.079, 1.785, -7.847], [-9.233, 7.099, -7.848], [-9.221, 1.781, -7.834], [-3.086, 7.1, -7.799], [-6.154, 3.548, -7.295], [-7.69, 6.198, -7.259], [-4.622, 0.891, -7.251], [-9.221, 3.562, -7.251], [-7.674, 0.892, -7.247], [-3.082, 3.561, -7.243], [-4.622, 6.197, -7.23], [-1.54, 0.894, -7.212], [-1.54, 6.215, -7.21], [-1.537, 6.216, -5.329], [-1.539, 0.892, -5.33], [-3.079, 3.557, -5.348], [-7.69, 6.205, -5.358], [-7.681, 0.888, -5.351], [-9.223, 3.558, -5.353], [-4.62, 6.206, -5.341], [-4.619, 0.887, -5.354], [-6.155, 3.548, -5.378], [-9.222, 7.102, -4.724], [-9.222, 1.78, -4.725], [-1.537, 4.44, -4.721], [-6.156, 7.099, -4.727], [-6.151, 1.778, -4.728], [-7.686, 4.437, -4.728], [-3.08, 7.101, -4.719], [-3.081, 1.779, -4.723], [-4.62, 4.435, -4.725], [-9.227, 7.103, -2.836], [-9.227, 1.776, -2.836], [-1.538, 4.44, -2.836], [-6.152, 7.103, -2.836], [-6.152, 1.776, -2.836], [-7.69, 4.44, -2.836], [-3.076, 7.103, -2.836], [-3.076, 1.776, -2.836], [-4.614, 4.44, -2.836], [-6.152, 0.0, -2.205], [-7.69, 2.664, -2.205], [-9.227, 5.327, -2.205], [-3.076, 0.0, -2.205], [-4.614, 2.664, -2.205], [-6.152, 5.327, -2.205], [0.0, 0.0, -2.205], [-1.538, 2.664, -2.205], [-3.076, 5.327, -2.205], [-6.152, 0.0, -0.312], [-7.69, 2.664, -0.312], [-9.227, 5.327, -0.312], [-3.076, 0.0, -0.312], [-4.614, 2.664, -0.312], [-6.152, 5.327, -0.312], [0.0, 0.0, -0.312], [-1.538, 2.664, -0.312], [-3.076, 5.327, -0.312], [-9.227, 7.103, 0.312], [-9.227, 1.776, 0.312], [-1.538, 4.44, 0.312], [-6.152, 7.103, 0.312], [-6.152, 1.776, 0.312], [-7.69, 4.44, 0.312], [-3.076, 7.103, 0.312], [-3.076, 1.776, 0.312], [-4.614, 4.44, 0.312], [-9.227, 7.103, 2.199], [-9.227, 1.776, 2.199], [-1.538, 4.44, 2.199], [-6.152, 7.103, 2.199], [-6.152, 1.776, 2.199], [-7.69, 4.44, 2.199], [-3.076, 7.103, 2.199], [-3.076, 1.776, 2.199], [-4.614, 4.44, 2.199], [-1.538, 6.215, 2.83], [-1.538, 0.888, 2.83], [-3.076, 3.552, 2.83], [-7.69, 6.215, 2.83], [-7.69, 0.888, 2.83], [-9.227, 3.552, 2.83], [-4.614, 6.215, 2.83], [-4.614, 0.888, 2.83], [-6.152, 3.552, 2.83], [-1.538, 6.216, 4.723], [-1.538, 0.885, 4.725], [-3.074, 3.548, 4.723], [-7.685, 6.222, 4.72], [-7.689, 0.893, 4.721], [-9.228, 3.556, 4.722], [-4.607, 6.212, 4.727], [-4.608, 0.888, 4.721], [-6.146, 3.552, 4.723], [-9.228, 7.108, 5.342], [-9.232, 1.779, 5.346], [-1.543, 4.44, 5.351], [-6.141, 7.105, 5.347], [-6.144, 1.774, 5.346], [-7.684, 4.446, 5.338], [-3.073, 7.103, 5.362], [-3.073, 1.773, 5.357], [-4.606, 4.435, 5.356], [-9.231, 7.108, 7.222], [-7.68, 4.45, 7.218], [-9.235, 1.784, 7.225], [-6.142, 1.768, 7.233], [-6.128, 7.108, 7.233], [-1.549, 4.441, 7.24], [-3.068, 1.774, 7.248], [-4.601, 4.43, 7.253], [-3.069, 7.107, 7.262], [-7.693, 2.664, 7.828], [-9.237, 5.331, 7.836], [-7.682, 7.967, 7.848], [-6.132, 5.336, 7.851], [-9.218, 0.02, 7.886], [-4.6, 2.647, 7.89], [-3.077, 5.333, 7.902], [-1.541, 2.668, 7.894], [-3.06, 0.013, 7.907], [-7.692, 2.67, 9.693], [-9.242, 5.32, 9.712], [-7.685, 7.942, 9.731], [-6.124, 5.343, 9.756], [-9.205, 0.042, 9.775], [-1.552, 2.68, 9.792], [-4.602, 2.628, 9.805], [-3.047, 0.021, 9.823], [-3.089, 5.335, 9.844], [-7.681, 4.442, 10.237], [-6.183, 1.742, 10.29], [-6.128, 7.119, 10.392], [-1.533, 4.448, 10.404], [-3.028, 7.136, 10.44], [-4.641, 4.4, 10.42], [-9.242, 7.071, 10.436], [-9.223, 1.838, 10.48], [-3.044, 1.787, 10.582], [-7.126, 1.027, 12.57], [-7.96, 4.711, 12.703], [-9.708, 6.652, 12.67], [-9.335, 2.222, 12.769], [-2.814, 1.872, 12.979], [-5.694, 7.479, 13.077], [-4.759, 3.639, 13.063], [-2.7, 7.872, 13.1], [-1.702, 4.28, 13.178], [-5.454, 1.333, 14.411], [-6.261, 5.25, 14.488], [-8.378, 6.92, 14.819], [-7.679, 2.805, 14.859], [-1.664, 6.27, 14.959], [-0.953, 2.35, 15.052], [-3.306, 1.753, 15.641], [-4.05, 5.774, 15.569], [-6.179, 7.372, 16.018], [-5.441, 3.362, 16.046], [-9.299, 0.385, 16.585], [-10.066, 4.394, 16.648], [-6.335, 1.105, 17.078], [-7.13, 5.084, 17.066], [-1.719, 2.121, 17.71], [-2.49, 6.118, 17.7], [-4.57, 7.748, 17.986], [-3.808, 3.77, 17.995], [-6.229, 3.174, 18.653], [-7.007, 7.188, 18.606], [-8.684, 2.61, 19.052], [-9.458, 6.604, 19.051], [-0.766, 0.252, 19.27], [-1.538, 4.225, 19.324], [-5.36, 1.243, 20.204], [-6.151, 5.283, 20.139], [-2.45, 1.949, 20.409], [-3.23, 5.965, 20.336], [-7.121, 2.987, 21.193], [-7.89, 6.976, 21.18], [-8.443, 0.606, 21.399], [-9.194, 4.64, 21.415], [-2.359, 4.031, 21.956], [-1.618, 0.022, 21.959]]}}], "notes_on_the_results": {"notes": ["the search could add or remove atoms at the chemical potentials given, as if from a reservoir, and the interface energy includes what that gained; had the two crystals been their only source, with pure elements left over, the same cells would give 2.16 J/m², or less if those elements reacted in turn"]}, "run_times": ["structure search with the learned potential PET-MAD, 3 runs (203 to 229 atoms): 1,156 to 1,559 s each on 16 vCPUs (AMD EPYC).", "r²SCAN relaxation in our DFT code, 2 runs (203 to 229 atoms): 163 to 215 s each on 16 vCPUs (AMD EPYC).", "r²SCAN single point in our DFT code (203 atoms): 955 s on 16 vCPUs (AMD EPYC).", "r²SCAN single point in our DFT code (229 atoms): 244 s on 16 vCPUs (AMD EPYC)."]}